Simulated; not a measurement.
{"formula": "CaAgSbTe3", "space_group": "P2_1/m", "property": "point defect", "of": {"defect": "interstitial Te"}, "method": {"name": "r²SCAN+rVV10 supercell at one k-point, searched from several starting structures in PBEsol, corrected for its size, and set against HSE06's band edges", "program": "VASP 6.6.1, with our DFT code for the band edges and the permittivity, and pydefect 0.10.1 for the correction"}, "notes": ["Charges from +2 to −2 were calculated, in a supercell of 48 atoms whose images lie 11.6 Å apart. There, at one mean-value k-point, away from Γ, VASP relaxed 17 defect structures with PBEsol, and then, with r²SCAN+rVV10, the best at each charge that the defect held. A relaxation stops, often at its first step in the second functional, once it is predicted to gain under 4 meV more in the first or 8 meV in the second, and that gain is counted. One that runs out of steps may have up to 50 meV left. The size correction (after Kumagai and Oba) uses a static permittivity of 28 to 100 by axis.", "The remaining notes are on the crystal's structure and ground state.", "r²SCAN+rVV10 puts Cu's and Ag's filled d levels too high, so such a compound's gap is typically 0.6 to 1.1 eV too narrow, and can close.", "With spin–orbit coupling a gap in r²SCAN+rVV10 is usually too narrow, so it needn't be nearer the real one than the gap without."], "caution": "Some of these results are doubtful; see the notes after them.", "values": {"host_band_gap_eV": 1.22, "stable_charges": null, "transition_levels": [{"charges": "+2/+1", "above_valence_band_eV": 0.52, "below_conduction_band_eV": 0.7}, {"charges": "+1/0", "above_valence_band_eV": 0.55, "below_conduction_band_eV": 0.67}, {"charges": "0/-2", "above_valence_band_eV": 0.88, "below_conduction_band_eV": 0.34}], "formation_energy_with_fermi_level_at_valence_band_top_eV": {"+2": 0.32, "+1": 0.84, "0": 1.38, "-1": 2.4, "-2": 3.14}, "formation_energy_with_fermi_level_in_mid_gap_eV": 1.38, "growth_for_these_energies": {"favours_the_defect": "most", "chemical_potentials_from_elements_at_0_K_eV": {"Te": -0.12}, "in_equilibrium_with": ["the phases into which the crystal would decompose, in its place", "solid Ag₂Te from the Materials Project", "solid Sb₂Te₃ from the Materials Project", "solid AgSb₆Te₁₀ (structure by analogy)"]}, "opposite_growth": {"chemical_potentials_from_elements_at_0_K_eV": {"Te": -0.2}, "in_equilibrium_with": ["the phases into which the crystal would decompose, in its place", "solid Sb₂Te₃ from the Materials Project", "solid Sb₈Te₉"], "adds_to_formation_energy_eV": 0.09}, "unpaired_electrons": {"+2": 0, "+1": 1, "0": 0, "-2": 0}, "capture_of_a_carrier": {"charge_before": 1, "captures": "electron", "zero_phonon_line_eV": 0.67, "relaxation_energy_eV": 0.19, "mean_phonon_energy_meV": 15, "huang_rhys_factor": 13.1, "classical_barrier_to_nonradiative_capture_eV": 0.3, "emission_peak_if_radiative_eV": 0.48, "emission_width_at_300_K_eV": 0.24}}, "structure": {"cell": {"a": 8.771, "b": 4.334, "c": 9.632, "beta": 102}, "sites": [["Ag", "2e", 0.0758, 0.25, 0.0797], ["Ca", "2e", 0.1802, 0.25, 0.7575], ["Sb", "2e", 0.6698, 0.25, 0.6532], ["Te", "2e", 0.0972, 0.25, 0.3831], ["Te", "2e", 0.5792, 0.25, 0.3379], ["Te", "2e", 0.7372, 0.25, 0.9901]], "relaxed_in": "r²SCAN+rVV10", "starting_structure": "a calculated one from the Alexandria database"}, "ground_state": {"method": "r²SCAN+rVV10", "program": "our DFT code", "energy_above_hull_meV_per_atom": 73, "magnetic_order": "none"}, "notes_on_the_results": {"notes": ["Aligned by the mean electrostatic potential, HSE06's valence-band top lies 0.26 eV below r²SCAN+rVV10's, and its conduction-band bottom 0.06 eV above r²SCAN+rVV10's, whose gap is 0.90 eV with the supercell's settings. These values leave out spin–orbit coupling, which narrows the ground state's gap by 0.22 eV. Unless it is said below, a deep level stays put while those edges move, so its depth changes by that edge's shift.", "The level (0/−2) takes more than one electron at once (negative U), and there the charge −1 lies 0.14 eV higher.", "At a charge of −2, it has 2 Ag at 2.74 Å, 1 Sb at 3.06 Å and 3 Ca at 3.24 to 3.29 Å, and one Ag atom has moved 3.2 Å away from it. At a charge of 0, it has 4 Te at 2.91 to 3.51 Å and 2 Ca at 3.25 to 3.31 Å. At a charge of +1, with one unpaired electron and 41% of the atoms' spin on one Te, it has 4 Te at 2.91 to 3.40 Å and 2 Ca at 3.33 to 3.37 Å. At a charge of +2, it has 4 Te at 2.93 to 3.18 Å and 2 Ca at 3.46 to 3.50 Å.", "These energies put the crystal 73 meV per atom above its competing phases of other formulas, so it is taken as level with them, which narrows the chemical potentials' range or fixes them. From its element at 0 K, whatever else that would form, it costs 0.12 eV less.", "At a charge of +1 the defect can capture an electron from the conduction-band bottom, which frees 0.67 eV. The atoms then move, by 3.8 amu^½ Å in mass-weighted distance, and give 0.19 eV to phonons, so the emission peaks at 0.48 eV. Of that relaxation, 0.06 eV is the correction for the cell's size, mostly for the ions' polarisation beyond it. The motion and its forces are only those within the cell. By the forces that set off that motion, the phonons' mean energy is 15 meV, and so the Huang–Rhys factor is 13. That makes the band 0.12 eV wide at half its height in the cold, and 0.24 eV at 300 K. The two states' parabolas cross 0.30 eV up, which is the classical barrier to capture without light. Any error in HSE06's gap passes into these energies. Stiff modes rule the phonons' mean energy, so the Huang–Rhys factor is a lower bound. In our tests in GaN, this method's emission peaks were 0.15 to 0.9 eV too low.", "Not every starting structure settled in the search for a distortion that traps a hole at a charge of −2, so a lower state at a charge of −1 may have been missed.", "These further numbers aren't settled. At a charge of −1 the search for a trapped hole found one that is bound by 0.55 eV, but its level reached the gap's other edge, where this method can't follow it. The distortion that traps the hole costs 0.42 eV, so that its light would peak at 0.25 eV.", "A separate search, for the crystal's doping limits, found this defect lower, with a formation energy at the valence-band top of 4.18 eV at a charge of −3. So which charges are stable isn't settled, nor is any level or energy that this undercuts.", "These numbers aren't settled, and are only for information. The charges that came out stable are +2, +1, 0 and −2.", "No growth is in equilibrium with so unstable a crystal. Its own atoms' chemical potentials are on average 0.07 eV higher than those that are used, and one element's may be many times that, which would shift the formation energies, but not the levels.", "The charge +1 is stable by only 0.01 eV, which is within this method's error, so it may not be stable at all. Each charge's spin was chosen at a k-point that splits degenerate levels, and in PBEsol unless another came close there, so a higher one may be the true one. Only its likeliest places were calculated, so a lower one may have been missed. At a charge of −2 it has pushed one Ag so far that it may have taken that atom's site, and left that atom as the interstitial. The two may then cost less apart. Only the nearest neighbours are listed, so longer bonds may be left out."], "on_the_method": {"known_error": "This sort of defect wasn't checked systematically, but donors' levels deeper than 0.1 eV were 0.4 eV from measured ones on average, and anion vacancies' 0.6 eV; formation energies were 0.5 eV off for Schottky and Frenkel pairs, nearly all in halides, and a like calculation of neutral oxygen vacancies was 0.8 eV off."}}, "run_times": {"this_property": ["Our DFT code, r²SCAN single point, 2 runs (12 atoms): 12 s (30 k-points) and 23 s (120 k-points) on 4 vCPUs (AMD EPYC).", "Our DFT code, r²SCAN single point with band energies (12 atoms, 72 k-points, bands at 92 k-points): 21 s on 16 vCPUs (AMD EPYC).", "Our DFT code, r²SCAN single point with band energies, 3 runs (12 atoms): from 26 s (72 k-points, bands at 21 k-points) to 33 s (70 k-points, bands at 4 k-points) on 4 vCPUs, summing to 88 s.", "Our DFT code, HSE06 single point with band energies (12 atoms, 48 k-points, bands at 4 k-points): 3.1 min on 16 vCPUs (AMD EPYC).", "Our DFT code, HSE06 single point (12 atoms, 48 k-points): 1.9 min on 16 vCPUs (AMD EPYC).", "Our DFT code, r²SCAN DFPT Γ-point phonons, permittivity and Born charges with their ground state (12 atoms, 72 k-points, 216-point k-mesh for the density and further k-points of its own for the field's response): 8.4 min on 16 vCPUs (Intel Xeon).", "pydefect, finite-size charge corrections, 23 runs: 2 to 4 s each on 4 vCPUs, summing to 59 s.", "Its runs, timed or not, include those on the perfect crystal, and any on an element, but not those behind its hull of competing phases."]}}